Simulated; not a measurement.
{"formula": "K3NaBr4", "space_group": "Cmmm", "property": "orbital make-up of the electronic states", "method": {"name": "r²SCAN+rVV10, with Löwdin's projections of the states", "program": "our DFT code", "known_error": "In our tests on 61 crystals, our DFT code and VASP agreed within 0.05 eV on a centre and 1 point on a share nine times in ten, but another choice of orbitals often changes a share by 10 to 60% of itself, and typically moves a centre by 0.1 eV, or by 0.3 for an early metal's d and 0.7 for a metal's p."}, "notes": ["Our DFT code projects the states on free atoms' orbitals, made orthogonal by Löwdin's method, and our own script averages over energy, so counts and shares are approximate.", "A shell's centre is the mean energy of the middle 80% of its filled states, over all its element's atoms, and its marks are the means around their 10% and 90% points. Its count includes its share of the bonds, so a formally empty shell has one too.", "Energies are from the valence-band top, and states are counted down to −17 eV. A shell may have gaps between its marks, so its centre is a mean and needn't be a level. Weight in a distant band can pull a mark far out, and the centre too.", "The shares of the highest filled and the lowest empty state are means over any states that are degenerate with them. Those within 0.3 eV can differ, since a flatter band nearby can outweigh that state.", "These states are calculated without spin–orbit coupling, which would split Br 4p.", "The remaining notes are on the crystal's structure and ground state.", "The gap of a halide in r²SCAN+rVV10 is typically 25 to 35% too narrow, by our tests."], "caution": "Some of these results are doubtful; see the notes after them.", "structure": {"cell": {"a": 9.059, "b": 12.775, "c": 4.511}, "sites": [["K", "2a", 0, 0, 0], ["K", "4f", 0.25, 0.25, 0.5], ["Na", "2b", 0.5, 0, 0], ["Br", "4h", 0.2673, 0, 0.5], ["Br", "4i", 0, 0.2599, 0]], "relaxed_in": "r²SCAN+rVV10", "starting_structure": "a calculated one from the Alexandria database"}, "values": {"filled_shells": {"K 3p": {"electrons_per_atom": 6.0, "centre_eV": -11.42, "lower_mark_eV": -11.8, "upper_mark_eV": -11.2}, "Br 4p": {"electrons_per_atom": 5.8, "centre_eV": -0.58, "lower_mark_eV": -1.2, "upper_mark_eV": -0.2}}, "shares_within_0.3_eV_of_the_valence_band_top_percent": {"Br 4p": 99, "the rest": 1}, "shares_within_0.3_eV_of_the_conduction_band_bottom_percent": {"Br 4p": 2, "the rest": 98}, "shares_of_the_highest_filled_state_percent": {"Br 4p": 99, "the rest": 1}, "shares_of_the_lowest_empty_state_percent": {"the rest": 100}}, "ground_state": {"method": "r²SCAN+rVV10", "program": "our DFT code", "energy_above_hull_meV_per_atom": 17, "magnetic_order": "none"}, "notes_on_the_results": {"notes": ["The highest energy at which K 3p holds most of the states is −11.06 eV, and the next band begins 9.50 eV above that.", "The rest of the states lies in shells that aren't named, such as most elements' outer s, or in no orbital, as between the atoms. At the conduction-band bottom it is so large that the named shells are a poor description. Most metals' empty p shells aren't projected on, so their neighbours' counts and shares take in part of that weight."]}, "run_times": {"this_property": ["Our DFT code, r²SCAN+rVV10 single point with density of states (8 atoms, 96 k-points, 768-point k-mesh for the density of states): 20 s on 16 vCPUs (Intel Xeon)."]}}